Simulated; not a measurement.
{"formula": "CsNaPuCl6", "space_group": "P-31c", "property": "refractive index and optical absorption", "method": {"name": "r²SCAN+rVV10 by independent particles, moved to HSE06's gap, without excitons, local fields, phonons or spin–orbit coupling", "program": "dft", "known_error": "We have no test on magnets, and in our tests on 54 other crystals with direct gaps over 1.2 eV, it missed the refractive index measured below the gap by 3% on average."}, "notes": ["Spin–orbit coupling, which is left out, splits a partly filled f shell, and may change the gap and this spectrum markedly.", "The onsets share the error of HSE06's gap. We have no test on such magnets, and in our tests on four magnetic dioxides of actinides HSE06 missed the measured gap by 0.3 eV on average.", "The remaining notes are on the crystal's structure and ground state.", "A partly filled 5f shell has several states in r²SCAN, and a calculation can end in one that is up to 0.1 eV per atom above the lowest, with another gap and another ranking of the magnetic orders.", "r²SCAN puts the filled 5f levels of plutonium too high and the empty ones too low, so the real gap may be much wider than r²SCAN's, as it was by 1.5 to 2 eV in our tests of three dioxides.", "r²SCAN+rVV10 can choose the wrong magnetic order, or give one to a crystal that really has none."], "caution": "Some of these results are doubtful; see the notes after them.", "values": {"refractive_index_at_long_wavelengths": 1.62, "electronic_permittivity": 2.64, "refractive_index_at_589_nm": 1.65, "refractive_index_at_589_nm_by_polarisation": {"across c": 1.66, "along c": 1.64}, "birefringence_at_long_wavelengths": 0.029, "birefringence_at_589_nm": 0.037, "abbe_number": 27, "onset_of_direct_absorption_at_1_per_μm_eV": 3.06, "onset_above_band_gap_eV": 0.08, "onset_of_direct_absorption_at_10_per_μm_eV": 4.17, "direct_absorption_at_589_nm_per_μm": 0, "efficiency_of_an_ideal_solar_cell_0.5_μm_thick_by_direct_absorption_percent": 1.6}, "structure": {"cell": {"a": 7.037, "c": 14.905}, "sites": [["Cs", "2b", 0, 0, 0], ["Na", "2c", "1/3", "2/3", 0.25], ["Pu", "2d", "2/3", "1/3", 0.25], ["Cl", "12i", 0.0173, 0.3783, 0.6497]], "relaxed_in": "r²SCAN+rVV10", "starting_structure": "a calculated one from the Alexandria database"}, "ground_state": {"method": "r²SCAN+rVV10", "program": "dft", "energy_above_hull_meV_per_atom": 43, "magnetic_order": "ferromagnetic", "kind_of_order_is_decided_in_this_method": false}, "notes_on_the_results": {"notes": ["Every transition is moved up by 1.74 eV, which makes the least direct gap 3.02 eV, as in HSE06. The band gap in HSE06 is 2.98 eV, and without phonons nothing is absorbed between the two.", "The transition across r²SCAN+rVV10's least direct gap, at Γ, is forbidden or nearly so: its Kane energy 2|p|²/m is under 0.01 eV. The first transition at that point whose mean Kane energy is 1 eV or more lies 3.03 eV higher.", "Some polarisation reaches 1 per μm at 3.03 eV, and at 3.89 eV all of them do, a spread of 0.86 eV. By axis, it is first reached at 3.05 eV across c and 3.81 eV along c. In between, the strongest absorption falls back to 0.00 per μm, at 3.19 eV.", "Up to 10 eV, the mean ε₂, smoothed by 0.1 eV, has 5 peaks, of which the lowest in energy and the most prominent are 0.89 at 4.2 eV, 2.1 at 6.1 eV, 2.2 at 7.4 eV and 3.1 at 9.1 eV.", "Sunlight (AM1.5G) offers 2.0 mA/cm² above the band gap of 2.98 eV, of which a film 500 nm thick on a mirror, with no reflection at its front, absorbs 0.7. With only the radiative loss of a perfect absorber with that gap, a film's efficiency would be 1.6%. That is as uncertain as the absorption near the edge.", "The shift exceeds the gap that it corrects, so the strength of the absorption near the edge is uncertain. Where that absorption is strong, the index is uncertain too, even at long wavelengths. In a magnet one shift for all transitions is crude, and those within an ion's own shell, which colour many such crystals, are missing. Its magnetic order, with its orbitals, has less symmetry than the given structure, and so adds to any difference between polarisations. Domains, or warmth, would average that part out. With Pu, spin–orbit coupling could lower the edge by anything from almost nothing to about 1.2 eV, and no value from this spectrum is corrected for that. If p, d or f levels of Pu form a band edge, spin–orbit coupling mixes them, which can brighten a weak or forbidden transition, though not one that parity forbids, and can shrink the spread between polarisations. r²SCAN+rVV10 misplaces the f levels of Pu, so the transitions from or to them are unreliable.", "The order of its spins splits polarisations that the given structure makes alike, so the spread of the onsets is unsure, and the birefringence may owe something to that order.", "The remaining notes are on the crystal's structure and ground state.", "The ground state's moments on plutonium are the spins alone, without the orbital moments that spin–orbit coupling brings. The real moments on plutonium, and their order, may be quite different, or they may vanish.", "The magnetic order is undecided, since the lowest states are too close to rank with confidence.", "A distortion to a lower symmetry strains the crystal by up to 2.0% and shifts atoms by up to 0.07 Å, which is averaged out in the structure that is given."]}, "run_times": {"this_property": ["HSE06 single point with band energies, 2 runs (18 atoms, 12 k-points, bands at 6 k-points, spin-polarised): 6.2 to 18 min each on 32 vCPUs.", "PBEsol+U single point, 2 runs (18 atoms, 6 k-points, spin-polarised): 30 to 37 s each on 4 vCPUs (Intel Xeon).", "PBEsol+U search for the lowest filling of the orbitals (18 atoms, 6 k-points, spin-polarised, light settings): 79 s on 4 vCPUs (Intel Xeon).", "r²SCAN+rVV10 single point with independent-particle optics, 2 runs (18 atoms, 72 k-points, spin-polarised): 3.9 min (1 k-point for the optics, 55 empty bands) and 24 min (133 empty bands, k·p interpolation between the k-points) on 16 vCPUs.", "Together these used 20 vCPU-hours."]}}